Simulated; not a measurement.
{"material": "amorphous Ta₀.₆Mg₀.₄O₁.₉ on GaN", "family": "amorphous insulators on GaN and silicon carbide", "design": {"channel": "GaN", "host": "Ta", "guest": "Mg", "share": 0.4, "nitrogen": 0}, "what": "one periodic stack of amorphous Ta₀.₆Mg₀.₄O₁.₉ and GaN(0001), with two interfaces", "formula": "Ga120Mg16Ta24H18N120O85", "method": "Quenched from the melt with the learned potential PET-MAD, and partly relaxed in r²SCAN with the channel's inner planes held. The barriers use this stack's line-up, HSE06 edges for the channel, and dielectric-dependent PBE0 edges for the vibrating glass. The channel is two mirrored halves, whose backs are capped with hydrogen and face each other across a gap.", "check_against_measurements": {"summary": "Barriers for holes were compared with 18 photoemission values from three groups, mostly of simple oxides on GaN. A change of insulator within one group's values was 0.63 eV off, against 1.03 eV for predicting no change, but among the metal oxides alone it was hardly better than predicting no change. Barriers for electrons failed the same check (1.6 eV off, no better than no change), and oxynitrides, the interface's own dipole and the other properties are unchecked.", "properties": {"barrier for holes": {"bar": "missed, with an error in a change of 0.63 eV, where 0.5 was allowed and predicting no change gives 1.03", "least_change_taken_as_resolved": "0.65 eV"}}, "failed": {"barrier for electrons": "an error in a change of 1.63 eV, against a bar of 0.50 and 1.60 for predicting no change"}}, "known_limit": "Against 12 measured cases on GaN and SiC, ten of this method's conduction edges were within about 0.8 eV, as often high as low. MgO's was about 3 eV too low, and that of an oxide of Al and Ti 1.5 eV too high. So a change in the barrier for electrons between insulators was no better than predicting none.", "caveats": ["By our own rule, a cell is partly crystallised if its cations' strongest Bragg peak is over half a perfect crystal's. Glassy ones have 0.15 to 0.4 of it, and some lie between.", "The hybrid's gaps of these glasses can miss those of real films by about 2 eV either way. Silica's is 9.9 eV against a measured 8.9 (Afanas'ev and Stesmans, 2000), and MgO's barriers on GaN are 2.3 eV for holes and 0.1 for electrons, against a measured 1.2 and 2.8 (Supardan and colleagues, 2019)."], "against_photoemission": "This very pair wasn't compared. In the check's Ta₂O₅ on GaN, the insulator's conduction edge over the channel's valence edge is 0.78 eV above one group's measured value, and the barrier for holes is 0.44 eV above one group's measured value. This design may miss by another amount.", "quench_ps": 13.8, "partly_crystallised": false, "strongest_bragg_peak_of_the_cations": 0.375, "barriers_ev": {"electrons": 1.947, "holes": 1.174}, "r2scan_gap_at_one_k_point_ev": 2.426, "largest_force_left_ev_angstrom": 0.049, "structure_from_learned_potential": {"lattice_angstrom": [[9.567, 5.524, 0.0], [-9.567, 5.524, 0.0], [0.0, 0.0, 46.199]], "sites_fractional": [["Ga", 0.0026, 0.5022, 0.6055], ["Ga", 0.1683, 0.837, 0.6078], ["Ga", 0.0047, 0.0054, 0.6063], ["Ga", 0.1702, 0.3373, 0.6043], ["Ga", 0.3331, 0.6692, 0.6059], ["Ga", 0.3346, 0.169, 0.6078], ["Ga", 0.5041, 0.5087, 0.6086], ["Ga", 0.669, 0.8375, 0.6075], ["Ga", 0.4991, 0.0008, 0.6072], ["Ga", 0.6652, 0.3337, 0.6068], ["Ga", 0.8345, 0.671, 0.6067], ["Ga", 0.8395, 0.173, 0.6076], ["N", 0.1665, 0.6704, 0.5929], ["N", 0.3348, 0.0031, 0.5932], ["N", 0.1712, 0.1702, 0.5924], ["N", 0.3377, 0.5053, 0.5932], ["N", 0.5015, 0.8363, 0.5931], ["N", 0.5005, 0.3386, 0.5947], ["N", 0.6699, 0.6721, 0.5932], ["N", 0.8368, 0.0044, 0.5938], ["N", 0.6683, 0.1678, 0.5944], ["N", 0.8322, 0.501, 0.5933], ["N", 0.0021, 0.8365, 0.5938], ["N", 0.0016, 0.3366, 0.5921], ["Ga", 0.1667, 0.6675, 0.5508], ["Ga", 0.3335, 0.0003, 0.5512], ["Ga", 0.1676, 0.1667, 0.5506], ["Ga", 0.3347, 0.5011, 0.5509], ["Ga", 0.5006, 0.834, 0.551], ["Ga", 0.4997, 0.3341, 0.5517], ["Ga", 0.667, 0.6674, 0.5512], ["Ga", 0.8336, 0.0004, 0.5513], ["Ga", 0.6669, 0.1666, 0.5514], ["Ga", 0.8329, 0.5001, 0.551], ["Ga", 0.0005, 0.8336, 0.5512], ["Ga", 0.9996, 0.3334, 0.5504], ["N", 0.0, 0.5, 0.5372], ["N", 0.1667, 0.8333, 0.5372], ["N", 0.0, 0.0, 0.5372], ["N", 0.1667, 0.3333, 0.5372], ["N", 0.3333, 0.6667, 0.5372], ["N", 0.3333, 0.1667, 0.5372], ["N", 0.5, 0.5, 0.5372], ["N", 0.6667, 0.8333, 0.5372], ["N", 0.5, 0.0, 0.5372], ["N", 0.6667, 0.3333, 0.5372], ["N", 0.8333, 0.6667, 0.5372], ["N", 0.8333, 0.1667, 0.5372], ["Ga", 0.0, 0.5, 0.4949], ["Ga", 0.1667, 0.8333, 0.4949], ["Ga", 0.0, 0.0, 0.4949], ["Ga", 0.1667, 0.3333, 0.4949], ["Ga", 0.3333, 0.6667, 0.4949], ["Ga", 0.3333, 0.1667, 0.4949], ["Ga", 0.5, 0.5, 0.4949], ["Ga", 0.6667, 0.8333, 0.4949], ["Ga", 0.5, 0.0, 0.4949], ["Ga", 0.6667, 0.3333, 0.4949], ["Ga", 0.8333, 0.6667, 0.4949], ["Ga", 0.8333, 0.1667, 0.4949], ["N", 0.1667, 0.6667, 0.481], ["N", 0.3333, 1.0, 0.481], ["N", 0.1667, 0.1667, 0.481], ["N", 0.3333, 0.5, 0.481], ["N", 0.5, 0.8333, 0.481], ["N", 0.5, 0.3333, 0.481], ["N", 0.6667, 0.6667, 0.481], ["N", 0.8333, 1.0, 0.481], ["N", 0.6667, 0.1667, 0.481], ["N", 0.8333, 0.5, 0.481], ["N", 0.0, 0.8333, 0.481], ["N", 1.0, 0.3333, 0.481], ["Ga", 0.1667, 0.6667, 0.4387], ["Ga", 0.3333, 1.0, 0.4387], ["Ga", 0.1667, 0.1667, 0.4387], ["Ga", 0.3333, 0.5, 0.4387], ["Ga", 0.5, 0.8333, 0.4387], ["Ga", 0.5, 0.3333, 0.4387], ["Ga", 0.6667, 0.6667, 0.4387], ["Ga", 0.8333, 1.0, 0.4387], ["Ga", 0.6667, 0.1667, 0.4387], ["Ga", 0.8333, 0.5, 0.4387], ["Ga", 0.0, 0.8333, 0.4387], ["Ga", 1.0, 0.3333, 0.4387], ["N", 0.0, 0.5, 0.4248], ["N", 0.1667, 0.8333, 0.4248], ["N", 0.0, 0.0, 0.4248], ["N", 0.1667, 0.3333, 0.4248], ["N", 0.3333, 0.6667, 0.4248], ["N", 0.3333, 0.1667, 0.4248], ["N", 0.5, 0.5, 0.4248], ["N", 0.6667, 0.8333, 0.4248], ["N", 0.5, 0.0, 0.4248], ["N", 0.6667, 0.3333, 0.4248], ["N", 0.8333, 0.6667, 0.4248], ["N", 0.8333, 0.1667, 0.4248], ["Ga", 0.0, 0.5, 0.3824], ["Ga", 0.1667, 0.8333, 0.3824], ["Ga", 0.0, 0.0, 0.3824], ["Ga", 0.1667, 0.3333, 0.3824], ["Ga", 0.3333, 0.6667, 0.3824], ["Ga", 0.3333, 0.1667, 0.3824], ["Ga", 0.5, 0.5, 0.3824], ["Ga", 0.6667, 0.8333, 0.3824], ["Ga", 0.5, 0.0, 0.3824], ["Ga", 0.6667, 0.3333, 0.3824], ["Ga", 0.8333, 0.6667, 0.3824], ["Ga", 0.8333, 0.1667, 0.3824], ["N", 0.1667, 0.6667, 0.3686], ["N", 0.3333, 1.0, 0.3686], ["N", 0.1667, 0.1667, 0.3686], ["N", 0.3333, 0.5, 0.3686], ["N", 0.5, 0.8333, 0.3686], ["N", 0.5, 0.3333, 0.3686], ["N", 0.6667, 0.6667, 0.3686], ["N", 0.8333, 1.0, 0.3686], ["N", 0.6667, 0.1667, 0.3686], ["N", 0.8333, 0.5, 0.3686], ["N", 0.0, 0.8333, 0.3686], ["N", 1.0, 0.3333, 0.3686], ["H", 0.3333, 1.0, 0.3465], ["H", 0.1667, 0.1667, 0.3465], ["H", 0.3333, 0.5, 0.3465], ["H", 0.5, 0.8333, 0.3465], ["H", 0.6667, 0.6667, 0.3465], ["H", 0.6667, 0.1667, 0.3465], ["H", 0.8333, 0.5, 0.3465], ["H", 0.0, 0.8333, 0.3465], ["H", 1.0, 0.3333, 0.3465], ["Ga", 0.9966, 0.4968, 0.0002], ["Ga", 0.1635, 0.8329, 0.0018], ["Ga", 0.9963, 0.9977, 0.0002], ["Ga", 0.1631, 0.3333, 0.0001], ["Ga", 0.332, 0.6641, 0.9999], ["Ga", 0.3319, 0.1657, 0.001], ["Ga", 0.4966, 0.497, 0.0012], ["Ga", 0.6641, 0.8343, 0.9978], ["Ga", 0.4961, 0.9949, 0.0008], ["Ga", 0.6625, 0.3314, 0.0005], ["Ga", 0.831, 0.6634, 0.0021], ["Ga", 0.8316, 0.1638, 0.0007], ["N", 0.1646, 0.6652, 0.013], ["N", 0.3315, 0.9991, 0.0147], ["N", 0.1641, 0.166, 0.0129], ["N", 0.33, 0.4975, 0.0144], ["N", 0.4966, 0.8301, 0.0142], ["N", 0.4968, 0.3316, 0.0149], ["N", 0.6634, 0.666, 0.013], ["N", 0.8309, 0.9977, 0.0141], ["N", 0.6634, 0.1637, 0.013], ["N", 0.8301, 0.4958, 0.0143], ["N", 0.9976, 0.8325, 0.0151], ["N", 0.9973, 0.3309, 0.0147], ["Ga", 0.1668, 0.6663, 0.0559], ["Ga", 0.3335, 0.0001, 0.0566], ["Ga", 0.1662, 0.1667, 0.0559], ["Ga", 0.3328, 0.4996, 0.0563], ["Ga", 0.5, 0.8327, 0.056], ["Ga", 0.4997, 0.3332, 0.0566], ["Ga", 0.666, 0.6673, 0.0558], ["Ga", 0.8328, 0.9993, 0.056], ["Ga", 0.6664, 0.1663, 0.0559], ["Ga", 0.8331, 0.4992, 0.0564], ["Ga", 1.0, 0.8337, 0.0568], ["Ga", 0.9999, 0.3329, 0.0564], ["N", 0.0, 0.5, 0.0701], ["N", 0.1667, 0.8333, 0.0701], ["N", 0.0, 0.0, 0.0701], ["N", 0.1667, 0.3333, 0.0701], ["N", 0.3333, 0.6667, 0.0701], ["N", 0.3333, 0.1667, 0.0701], ["N", 0.5, 0.5, 0.0701], ["N", 0.6667, 0.8333, 0.0701], ["N", 0.5, 0.0, 0.0701], ["N", 0.6667, 0.3333, 0.0701], ["N", 0.8333, 0.6667, 0.0701], ["N", 0.8333, 0.1667, 0.0701], ["Ga", 0.0, 0.5, 0.1124], ["Ga", 0.1667, 0.8333, 0.1124], ["Ga", 0.0, 0.0, 0.1124], ["Ga", 0.1667, 0.3333, 0.1124], ["Ga", 0.3333, 0.6667, 0.1124], ["Ga", 0.3333, 0.1667, 0.1124], ["Ga", 0.5, 0.5, 0.1124], ["Ga", 0.6667, 0.8333, 0.1124], ["Ga", 0.5, 0.0, 0.1124], ["Ga", 0.6667, 0.3333, 0.1124], ["Ga", 0.8333, 0.6667, 0.1124], ["Ga", 0.8333, 0.1667, 0.1124], ["N", 0.1667, 0.6667, 0.1263], ["N", 0.3333, 1.0, 0.1263], ["N", 0.1667, 0.1667, 0.1263], ["N", 0.3333, 0.5, 0.1263], ["N", 0.5, 0.8333, 0.1263], ["N", 0.5, 0.3333, 0.1263], ["N", 0.6667, 0.6667, 0.1263], ["N", 0.8333, 1.0, 0.1263], ["N", 0.6667, 0.1667, 0.1263], ["N", 0.8333, 0.5, 0.1263], ["N", 0.0, 0.8333, 0.1263], ["N", 1.0, 0.3333, 0.1263], ["Ga", 0.1667, 0.6667, 0.1686], ["Ga", 0.3333, 1.0, 0.1686], ["Ga", 0.1667, 0.1667, 0.1686], ["Ga", 0.3333, 0.5, 0.1686], ["Ga", 0.5, 0.8333, 0.1686], ["Ga", 0.5, 0.3333, 0.1686], ["Ga", 0.6667, 0.6667, 0.1686], ["Ga", 0.8333, 1.0, 0.1686], ["Ga", 0.6667, 0.1667, 0.1686], ["Ga", 0.8333, 0.5, 0.1686], ["Ga", 0.0, 0.8333, 0.1686], ["Ga", 1.0, 0.3333, 0.1686], ["N", 0.0, 0.5, 0.1825], ["N", 0.1667, 0.8333, 0.1825], ["N", 0.0, 0.0, 0.1825], ["N", 0.1667, 0.3333, 0.1825], ["N", 0.3333, 0.6667, 0.1825], ["N", 0.3333, 0.1667, 0.1825], ["N", 0.5, 0.5, 0.1825], ["N", 0.6667, 0.8333, 0.1825], ["N", 0.5, 0.0, 0.1825], ["N", 0.6667, 0.3333, 0.1825], ["N", 0.8333, 0.6667, 0.1825], ["N", 0.8333, 0.1667, 0.1825], ["Ga", 0.0, 0.5, 0.2249], ["Ga", 0.1667, 0.8333, 0.2249], ["Ga", 0.0, 0.0, 0.2249], ["Ga", 0.1667, 0.3333, 0.2249], ["Ga", 0.3333, 0.6667, 0.2249], ["Ga", 0.3333, 0.1667, 0.2249], ["Ga", 0.5, 0.5, 0.2249], ["Ga", 0.6667, 0.8333, 0.2249], ["Ga", 0.5, 0.0, 0.2249], ["Ga", 0.6667, 0.3333, 0.2249], ["Ga", 0.8333, 0.6667, 0.2249], ["Ga", 0.8333, 0.1667, 0.2249], ["N", 0.1667, 0.6667, 0.2387], ["N", 0.3333, 1.0, 0.2387], ["N", 0.1667, 0.1667, 0.2387], ["N", 0.3333, 0.5, 0.2387], ["N", 0.5, 0.8333, 0.2387], ["N", 0.5, 0.3333, 0.2387], ["N", 0.6667, 0.6667, 0.2387], ["N", 0.8333, 1.0, 0.2387], ["N", 0.6667, 0.1667, 0.2387], ["N", 0.8333, 0.5, 0.2387], ["N", 0.0, 0.8333, 0.2387], ["N", 1.0, 0.3333, 0.2387], ["H", 0.3333, 1.0, 0.2608], ["H", 0.1667, 0.1667, 0.2608], ["H", 0.3333, 0.5, 0.2608], ["H", 0.5, 0.8333, 0.2608], ["H", 0.6667, 0.6667, 0.2608], ["H", 0.6667, 0.1667, 0.2608], ["H", 0.8333, 0.5, 0.2608], ["H", 0.0, 0.8333, 0.2608], ["H", 1.0, 0.3333, 0.2608], ["Ta", 0.8352, 0.4999, 0.6623], ["O", 0.3193, 0.6869, 0.6454], ["O", 0.7806, 0.2889, 0.814], ["O", 0.4256, 0.4955, 0.8041], ["Ta", 0.6586, 0.0952, 0.7358], ["O", 0.2822, 0.0694, 0.7457], ["O", 0.9982, 0.8115, 0.8585], ["O", 0.8511, 0.1702, 0.9607], ["O", 0.645, 0.8927, 0.8164], ["O", 0.4664, 0.4656, 0.961], ["O", 0.6309, 0.3342, 0.9615], ["Mg", 0.5074, 0.1749, 0.6726], ["O", 0.1493, 0.9678, 0.9126], ["O", 0.2292, 0.2529, 0.8071], ["Ta", 0.3272, 0.9914, 0.939], ["O", 0.9723, 0.1688, 0.912], ["Mg", 0.1319, 0.1035, 0.772], ["O", 0.8329, 0.2488, 0.7364], ["Ta", 0.3329, 0.8284, 0.669], ["O", 0.7997, 0.5017, 0.8623], ["O", 0.8626, 0.5036, 0.7006], ["O", 0.4871, 0.3055, 0.8472], ["O", 0.5105, 0.9255, 0.8527], ["Mg", 0.6769, 0.013, 0.6685], ["O", 0.3001, 0.3133, 0.7509], ["Mg", 0.5025, 0.8235, 0.9345], ["O", 0.8367, 0.6565, 0.6469], ["O", 0.3361, 0.1544, 0.6478], ["O", 0.4596, 0.159, 0.9136], ["O", 0.4586, 0.9669, 0.9608], ["Ta", 0.0986, 0.6324, 0.7889], ["O", 0.5608, 0.1877, 0.7515], ["Mg", 0.4377, 0.7175, 0.7331], ["O", 0.2329, 0.7447, 0.7038], ["Ta", 0.1707, 0.5062, 0.8683], ["Ta", 0.1304, 0.8201, 0.8813], ["O", 0.1701, 0.468, 0.9095], ["O", 0.7193, 0.7405, 0.7001], ["O", 0.4975, 0.0947, 0.8099], ["Ta", 0.6578, 0.8842, 0.8611], ["O", 0.985, 0.496, 0.6455], ["O", 0.3169, 0.9967, 0.6925], ["O", 0.268, 0.539, 0.7509], ["Mg", 0.4795, 0.0453, 0.8804], ["O", 0.7651, 0.7407, 0.7972], ["O", 0.155, 0.3339, 0.6434], ["Ta", 0.3293, 0.3259, 0.8409], ["O", 0.8657, 0.3465, 0.9102], ["O", 0.1639, 0.6734, 0.8672], ["O", 0.8557, 0.1766, 0.6479], ["Ta", 0.1746, 0.041, 0.6731], ["O", 0.422, 0.5712, 0.7023], ["Mg", 0.1463, 0.1574, 0.9048], ["O", 0.1605, 0.3537, 0.9595], ["O", 0.3326, 0.3316, 0.9179], ["Ta", 0.9688, 0.8198, 0.9386], ["O", 0.3229, 0.4862, 0.8569], ["Ta", 0.3094, 0.9631, 0.8185], ["Ta", 0.0266, 0.2308, 0.6715], ["Mg", 0.2577, 0.4025, 0.7164], ["O", 0.8006, 0.068, 0.8506], ["O", 0.3451, 0.1587, 0.9607], ["O", 0.6258, 0.116, 0.6971], ["O", 0.0297, 0.9149, 0.7011], ["Ta", 0.9798, 0.3234, 0.9375], ["O", 0.1693, 0.5148, 0.8082], ["Ta", 0.3356, 0.4976, 0.9356], ["O", 0.4766, 0.2895, 0.7025], ["O", 0.2779, 0.7937, 0.8056], ["O", 0.1887, 0.8555, 0.648], ["O", 0.7221, 0.0829, 0.7812], ["Mg", 0.8887, 0.2873, 0.7781], ["O", 0.1354, 0.7699, 0.7574], ["Mg", 0.7343, 0.8937, 0.7777], ["O", 0.6546, 0.1935, 0.8609], ["Ta", 0.6837, 0.3628, 0.8376], ["O", 0.983, 0.9784, 0.9601], ["O", 0.9353, 0.9623, 0.7543], ["O", 0.0408, 0.0289, 0.646], ["O", 0.6549, 0.9325, 0.9012], ["O", 0.0699, 0.3685, 0.6989], ["O", 0.9769, 0.6411, 0.8124], ["Mg", 0.8463, 0.2148, 0.8788], ["O", 0.9862, 0.4851, 0.7642], ["Mg", 0.8332, 0.5021, 0.9043], ["O", 0.1627, 0.8603, 0.9615], ["O", 0.1737, 0.1964, 0.691], ["Mg", 0.8387, 0.6859, 0.8313], ["O", 0.493, 0.9985, 0.648], ["O", 0.6609, 0.8604, 0.9596], ["O", 0.858, 0.6727, 0.9629], ["Ta", 0.8645, 0.9152, 0.7166], ["O", 0.523, 0.5527, 0.6475], ["O", 0.0092, 0.3617, 0.8582], ["Ta", 0.6584, 0.0756, 0.8204], ["O", 0.0561, 0.2655, 0.7742], ["O", 0.1874, 0.9988, 0.8009], ["Mg", 0.8171, 0.9901, 0.9343], ["Mg", 0.966, 0.4382, 0.7231], ["O", 0.3486, 0.6476, 0.9602], ["O", 0.643, 0.4796, 0.9122], ["Ta", 0.2306, 0.4172, 0.7822], ["Ta", 0.4537, 0.2721, 0.7408], ["O", 0.4354, 0.9056, 0.7437], ["O", 0.676, 0.4872, 0.8111], ["O", 0.5876, 0.4555, 0.7549], ["O", 0.2897, 0.9748, 0.8595], ["O", 0.4723, 0.6391, 0.9128], ["Ta", 0.5602, 0.6873, 0.6759], ["O", 0.2041, 0.1987, 0.8653], ["O", 0.6823, 0.7278, 0.8612], ["O", 0.8826, 0.0561, 0.6917], ["O", 0.833, 0.8215, 0.9158], ["O", 0.3417, 0.8821, 0.9091], ["Ta", 0.6, 0.5842, 0.7836], ["Ta", 0.2715, 0.8983, 0.7327], ["O", 0.6691, 0.3365, 0.6483], ["O", 0.5657, 0.7064, 0.7619], ["O", 0.0005, 0.6941, 0.9115], ["O", 0.4997, 0.8253, 0.6884], ["Ta", 0.5049, 0.3311, 0.9343], ["Mg", 0.6558, 0.6604, 0.901], ["O", 0.662, 0.8462, 0.647], ["O", 0.7052, 0.9449, 0.7331], ["O", 0.9888, 0.4667, 0.9613]]}, "structure_after_r2scan": {"lattice_angstrom": [[9.567, 5.524, 0.0], [-9.567, 5.524, 0.0], [0.0, 0.0, 46.199]], "sites_fractional": [["Ga", 0.0022, 0.5007, 0.6056], ["Ga", 0.1682, 0.8356, 0.6078], ["Ga", 0.0042, 0.0029, 0.6064], ["Ga", 0.1695, 0.3354, 0.6045], ["Ga", 0.3325, 0.6677, 0.6056], ["Ga", 0.3342, 0.1673, 0.608], ["Ga", 0.5035, 0.5068, 0.6085], ["Ga", 0.6687, 0.8356, 0.6076], ["Ga", 0.499, 0.9991, 0.6074], ["Ga", 0.6651, 0.3319, 0.6071], ["Ga", 0.8342, 0.669, 0.607], ["Ga", 0.84, 0.1714, 0.6081], ["N", 0.1658, 0.669, 0.5928], ["N", 0.3349, 0.0017, 0.5931], ["N", 0.1708, 0.1685, 0.5925], ["N", 0.337, 0.5034, 0.5931], ["N", 0.5015, 0.8347, 0.5931], ["N", 0.5004, 0.3369, 0.5947], ["N", 0.6697, 0.6703, 0.5933], ["N", 0.8367, 0.0028, 0.5939], ["N", 0.6688, 0.1665, 0.5945], ["N", 0.8318, 0.4993, 0.5932], ["N", 0.0016, 0.8343, 0.5937], ["N", 0.0014, 0.335, 0.5922], ["Ga", 0.1664, 0.6674, 0.5509], ["Ga", 0.3335, 0.0002, 0.5513], ["Ga", 0.1676, 0.1665, 0.5508], ["Ga", 0.3345, 0.5008, 0.551], ["Ga", 0.5006, 0.834, 0.5511], ["Ga", 0.4997, 0.3339, 0.5518], ["Ga", 0.6671, 0.6673, 0.5513], ["Ga", 0.8337, 0.0004, 0.5515], ["Ga", 0.6671, 0.1664, 0.5517], ["Ga", 0.8328, 0.4999, 0.5511], ["Ga", 0.0004, 0.8333, 0.5513], ["Ga", 0.9995, 0.3331, 0.5506], ["N", 0.0, 0.5, 0.5372], ["N", 0.1667, 0.8333, 0.5372], ["N", 0.0, 0.0, 0.5372], ["N", 0.1667, 0.3333, 0.5372], ["N", 0.3333, 0.6667, 0.5372], ["N", 0.3333, 0.1667, 0.5372], ["N", 0.5, 0.5, 0.5372], ["N", 0.6667, 0.8333, 0.5372], ["N", 0.5, 0.0, 0.5372], ["N", 0.6667, 0.3333, 0.5372], ["N", 0.8333, 0.6667, 0.5372], ["N", 0.8333, 0.1667, 0.5372], ["Ga", 0.0, 0.5, 0.4949], ["Ga", 0.1667, 0.8333, 0.4949], ["Ga", 0.0, 0.0, 0.4949], ["Ga", 0.1667, 0.3333, 0.4949], ["Ga", 0.3333, 0.6667, 0.4949], ["Ga", 0.3333, 0.1667, 0.4949], ["Ga", 0.5, 0.5, 0.4949], ["Ga", 0.6667, 0.8333, 0.4949], ["Ga", 0.5, 0.0, 0.4949], ["Ga", 0.6667, 0.3333, 0.4949], ["Ga", 0.8333, 0.6667, 0.4949], ["Ga", 0.8333, 0.1667, 0.4949], ["N", 0.1667, 0.6667, 0.481], ["N", 0.3333, 1.0, 0.481], ["N", 0.1667, 0.1667, 0.481], ["N", 0.3333, 0.5, 0.481], ["N", 0.5, 0.8333, 0.481], ["N", 0.5, 0.3333, 0.481], ["N", 0.6667, 0.6667, 0.481], ["N", 0.8333, 1.0, 0.481], ["N", 0.6667, 0.1667, 0.481], ["N", 0.8333, 0.5, 0.481], ["N", 0.0, 0.8333, 0.481], ["N", 1.0, 0.3333, 0.481], ["Ga", 0.1667, 0.6667, 0.4387], ["Ga", 0.3333, 1.0, 0.4387], ["Ga", 0.1667, 0.1667, 0.4387], ["Ga", 0.3333, 0.5, 0.4387], ["Ga", 0.5, 0.8333, 0.4387], ["Ga", 0.5, 0.3333, 0.4387], ["Ga", 0.6667, 0.6667, 0.4387], ["Ga", 0.8333, 1.0, 0.4387], ["Ga", 0.6667, 0.1667, 0.4387], ["Ga", 0.8333, 0.5, 0.4387], ["Ga", 0.0, 0.8333, 0.4387], ["Ga", 1.0, 0.3333, 0.4387], ["N", 0.0, 0.5, 0.4248], ["N", 0.1667, 0.8333, 0.4248], ["N", 0.0, 0.0, 0.4248], ["N", 0.1667, 0.3333, 0.4248], ["N", 0.3333, 0.6667, 0.4248], ["N", 0.3333, 0.1667, 0.4248], ["N", 0.5, 0.5, 0.4248], ["N", 0.6667, 0.8333, 0.4248], ["N", 0.5, 0.0, 0.4248], ["N", 0.6667, 0.3333, 0.4248], ["N", 0.8333, 0.6667, 0.4248], ["N", 0.8333, 0.1667, 0.4248], ["Ga", 0.0, 0.5, 0.3824], ["Ga", 0.1667, 0.8333, 0.3824], ["Ga", 0.0, 0.0, 0.3824], ["Ga", 0.1667, 0.3333, 0.3824], ["Ga", 0.3333, 0.6667, 0.3824], ["Ga", 0.3333, 0.1667, 0.3824], ["Ga", 0.5, 0.5, 0.3824], ["Ga", 0.6667, 0.8333, 0.3824], ["Ga", 0.5, 0.0, 0.3824], ["Ga", 0.6667, 0.3333, 0.3824], ["Ga", 0.8333, 0.6667, 0.3824], ["Ga", 0.8333, 0.1667, 0.3824], ["N", 0.1667, 0.6667, 0.3686], ["N", 0.3333, 1.0, 0.3686], ["N", 0.1667, 0.1667, 0.3686], ["N", 0.3333, 0.5, 0.3686], ["N", 0.5, 0.8333, 0.3686], ["N", 0.5, 0.3333, 0.3686], ["N", 0.6667, 0.6667, 0.3686], ["N", 0.8333, 1.0, 0.3686], ["N", 0.6667, 0.1667, 0.3686], ["N", 0.8333, 0.5, 0.3686], ["N", 0.0, 0.8333, 0.3686], ["N", 1.0, 0.3333, 0.3686], ["H", 0.3333, 1.0, 0.3465], ["H", 0.1667, 0.1667, 0.3465], ["H", 0.3333, 0.5, 0.3465], ["H", 0.5, 0.8333, 0.3465], ["H", 0.6667, 0.6667, 0.3465], ["H", 0.6667, 0.1667, 0.3465], ["H", 0.8333, 0.5, 0.3465], ["H", 0.0, 0.8333, 0.3465], ["H", 1.0, 0.3333, 0.3465], ["Ga", 0.9978, 0.4971, 1.0], ["Ga", 0.1649, 0.8334, 0.0017], ["Ga", 0.9978, 0.9981, 0.9999], ["Ga", 0.1647, 0.3341, 0.9999], ["Ga", 0.3336, 0.6644, 0.9996], ["Ga", 0.3334, 0.1661, 0.0008], ["Ga", 0.4977, 0.4972, 0.0008], ["Ga", 0.6654, 0.835, 0.9977], ["Ga", 0.4973, 0.9954, 0.0009], ["Ga", 0.6639, 0.332, 0.0005], ["Ga", 0.8325, 0.6639, 0.0019], ["Ga", 0.8332, 0.1647, 0.0005], ["N", 0.1662, 0.6655, 0.0129], ["N", 0.3327, 0.9996, 0.0147], ["N", 0.1655, 0.1666, 0.0128], ["N", 0.3317, 0.498, 0.0142], ["N", 0.498, 0.8303, 0.0141], ["N", 0.4981, 0.3322, 0.0149], ["N", 0.6646, 0.6663, 0.0129], ["N", 0.8326, 0.9984, 0.014], ["N", 0.6649, 0.1643, 0.013], ["N", 0.8317, 0.4965, 0.0143], ["N", 0.999, 0.8332, 0.015], ["N", 0.999, 0.3316, 0.0146], ["Ga", 0.1669, 0.6663, 0.0558], ["Ga", 0.3336, 0.0002, 0.0566], ["Ga", 0.1663, 0.1668, 0.0557], ["Ga", 0.3329, 0.4997, 0.0562], ["Ga", 0.5, 0.8327, 0.056], ["Ga", 0.4998, 0.3334, 0.0566], ["Ga", 0.6661, 0.6673, 0.0557], ["Ga", 0.833, 0.9994, 0.0559], ["Ga", 0.6666, 0.1664, 0.0559], ["Ga", 0.8333, 0.4993, 0.0563], ["Ga", 0.0, 0.8339, 0.0567], ["Ga", 0.0, 0.333, 0.0563], ["N", 0.0, 0.5, 0.0701], ["N", 0.1667, 0.8333, 0.0701], ["N", 0.0, 0.0, 0.0701], ["N", 0.1667, 0.3333, 0.0701], ["N", 0.3333, 0.6667, 0.0701], ["N", 0.3333, 0.1667, 0.0701], ["N", 0.5, 0.5, 0.0701], ["N", 0.6667, 0.8333, 0.0701], ["N", 0.5, 0.0, 0.0701], ["N", 0.6667, 0.3333, 0.0701], ["N", 0.8333, 0.6667, 0.0701], ["N", 0.8333, 0.1667, 0.0701], ["Ga", 0.0, 0.5, 0.1124], ["Ga", 0.1667, 0.8333, 0.1124], ["Ga", 0.0, 0.0, 0.1124], ["Ga", 0.1667, 0.3333, 0.1124], ["Ga", 0.3333, 0.6667, 0.1124], ["Ga", 0.3333, 0.1667, 0.1124], ["Ga", 0.5, 0.5, 0.1124], ["Ga", 0.6667, 0.8333, 0.1124], ["Ga", 0.5, 0.0, 0.1124], ["Ga", 0.6667, 0.3333, 0.1124], ["Ga", 0.8333, 0.6667, 0.1124], ["Ga", 0.8333, 0.1667, 0.1124], ["N", 0.1667, 0.6667, 0.1263], ["N", 0.3333, 1.0, 0.1263], ["N", 0.1667, 0.1667, 0.1263], ["N", 0.3333, 0.5, 0.1263], ["N", 0.5, 0.8333, 0.1263], ["N", 0.5, 0.3333, 0.1263], ["N", 0.6667, 0.6667, 0.1263], ["N", 0.8333, 1.0, 0.1263], ["N", 0.6667, 0.1667, 0.1263], ["N", 0.8333, 0.5, 0.1263], ["N", 0.0, 0.8333, 0.1263], ["N", 1.0, 0.3333, 0.1263], ["Ga", 0.1667, 0.6667, 0.1686], ["Ga", 0.3333, 1.0, 0.1686], ["Ga", 0.1667, 0.1667, 0.1686], ["Ga", 0.3333, 0.5, 0.1686], ["Ga", 0.5, 0.8333, 0.1686], ["Ga", 0.5, 0.3333, 0.1686], ["Ga", 0.6667, 0.6667, 0.1686], ["Ga", 0.8333, 1.0, 0.1686], ["Ga", 0.6667, 0.1667, 0.1686], ["Ga", 0.8333, 0.5, 0.1686], ["Ga", 0.0, 0.8333, 0.1686], ["Ga", 1.0, 0.3333, 0.1686], ["N", 0.0, 0.5, 0.1825], ["N", 0.1667, 0.8333, 0.1825], ["N", 0.0, 0.0, 0.1825], ["N", 0.1667, 0.3333, 0.1825], ["N", 0.3333, 0.6667, 0.1825], ["N", 0.3333, 0.1667, 0.1825], ["N", 0.5, 0.5, 0.1825], ["N", 0.6667, 0.8333, 0.1825], ["N", 0.5, 0.0, 0.1825], ["N", 0.6667, 0.3333, 0.1825], ["N", 0.8333, 0.6667, 0.1825], ["N", 0.8333, 0.1667, 0.1825], ["Ga", 0.0, 0.5, 0.2249], ["Ga", 0.1667, 0.8333, 0.2249], ["Ga", 0.0, 0.0, 0.2249], ["Ga", 0.1667, 0.3333, 0.2249], ["Ga", 0.3333, 0.6667, 0.2249], ["Ga", 0.3333, 0.1667, 0.2249], ["Ga", 0.5, 0.5, 0.2249], ["Ga", 0.6667, 0.8333, 0.2249], ["Ga", 0.5, 0.0, 0.2249], ["Ga", 0.6667, 0.3333, 0.2249], ["Ga", 0.8333, 0.6667, 0.2249], ["Ga", 0.8333, 0.1667, 0.2249], ["N", 0.1667, 0.6667, 0.2387], ["N", 0.3333, 1.0, 0.2387], ["N", 0.1667, 0.1667, 0.2387], ["N", 0.3333, 0.5, 0.2387], ["N", 0.5, 0.8333, 0.2387], ["N", 0.5, 0.3333, 0.2387], ["N", 0.6667, 0.6667, 0.2387], ["N", 0.8333, 1.0, 0.2387], ["N", 0.6667, 0.1667, 0.2387], ["N", 0.8333, 0.5, 0.2387], ["N", 0.0, 0.8333, 0.2387], ["N", 1.0, 0.3333, 0.2387], ["H", 0.3333, 1.0, 0.2608], ["H", 0.1667, 0.1667, 0.2608], ["H", 0.3333, 0.5, 0.2608], ["H", 0.5, 0.8333, 0.2608], ["H", 0.6667, 0.6667, 0.2608], ["H", 0.6667, 0.1667, 0.2608], ["H", 0.8333, 0.5, 0.2608], ["H", 0.0, 0.8333, 0.2608], ["H", 1.0, 0.3333, 0.2608], ["Ta", 0.8349, 0.4961, 0.6627], ["O", 0.3167, 0.6842, 0.6448], ["O", 0.7874, 0.2827, 0.8145], ["O", 0.4309, 0.4907, 0.8038], ["Ta", 0.6601, 0.0909, 0.7361], ["O", 0.2841, 0.065, 0.7448], ["O", 0.008, 0.8114, 0.8575], ["O", 0.8541, 0.171, 0.9606], ["O", 0.653, 0.8884, 0.817], ["O", 0.4689, 0.4657, 0.9607], ["O", 0.6345, 0.3342, 0.9616], ["Mg", 0.5082, 0.1704, 0.6727], ["O", 0.1544, 0.9674, 0.9127], ["O", 0.2309, 0.2515, 0.8086], ["Ta", 0.3305, 0.992, 0.9389], ["O", 0.9758, 0.1687, 0.9121], ["Mg", 0.1366, 0.1039, 0.7722], ["O", 0.8348, 0.2444, 0.7366], ["Ta", 0.3343, 0.8251, 0.6691], ["O", 0.8024, 0.502, 0.8619], ["O", 0.8649, 0.4995, 0.7009], ["O", 0.4926, 0.3007, 0.8478], ["O", 0.5167, 0.9249, 0.8521], ["Mg", 0.6807, 0.0098, 0.669], ["O", 0.3014, 0.3077, 0.7514], ["Mg", 0.505, 0.8246, 0.9343], ["O", 0.835, 0.6518, 0.647], ["O", 0.3369, 0.1512, 0.6478], ["O", 0.4641, 0.1594, 0.9138], ["O", 0.4612, 0.9675, 0.961], ["Ta", 0.1037, 0.6285, 0.7898], ["O", 0.5622, 0.1832, 0.7516], ["Mg", 0.4464, 0.7162, 0.7344], ["O", 0.2305, 0.7407, 0.7033], ["Ta", 0.1757, 0.5042, 0.8666], ["Ta", 0.1369, 0.8195, 0.8813], ["O", 0.175, 0.4683, 0.9086], ["O", 0.7219, 0.7371, 0.6996], ["O", 0.5049, 0.0929, 0.81], ["Ta", 0.6637, 0.8818, 0.8614], ["O", 0.9829, 0.4917, 0.6454], ["O", 0.32, 0.9922, 0.6922], ["O", 0.2748, 0.5382, 0.7524], ["Mg", 0.4862, 0.044, 0.8808], ["O", 0.7705, 0.7325, 0.798], ["O", 0.1543, 0.3302, 0.6435], ["Ta", 0.3322, 0.3184, 0.8425], ["O", 0.871, 0.3471, 0.9098], ["O", 0.1688, 0.6719, 0.8675], ["O", 0.8579, 0.1725, 0.6483], ["Ta", 0.1747, 0.0327, 0.6729], ["O", 0.4251, 0.5696, 0.7031], ["Mg", 0.1502, 0.1565, 0.906], ["O", 0.1635, 0.3541, 0.9593], ["O", 0.337, 0.3327, 0.9177], ["Ta", 0.9726, 0.8192, 0.9385], ["O", 0.3297, 0.4806, 0.8578], ["Ta", 0.3169, 0.9611, 0.8186], ["Ta", 0.0303, 0.2289, 0.6723], ["Mg", 0.261, 0.4024, 0.7178], ["O", 0.8074, 0.0648, 0.851], ["O", 0.3477, 0.1587, 0.9607], ["O", 0.6274, 0.1111, 0.6973], ["O", 0.0321, 0.911, 0.7015], ["Ta", 0.9837, 0.3244, 0.9375], ["O", 0.1761, 0.5125, 0.8107], ["Ta", 0.3372, 0.4987, 0.9349], ["O", 0.4775, 0.2846, 0.7025], ["O", 0.2837, 0.7906, 0.8055], ["O", 0.1886, 0.8537, 0.6479], ["O", 0.7235, 0.0759, 0.7811], ["Mg", 0.8923, 0.2801, 0.7784], ["O", 0.137, 0.7625, 0.7577], ["Mg", 0.7403, 0.8879, 0.7785], ["O", 0.6617, 0.1905, 0.8612], ["Ta", 0.6885, 0.358, 0.8377], ["O", 0.9874, 0.9797, 0.9598], ["O", 0.9359, 0.9592, 0.7547], ["O", 0.0411, 0.02, 0.6457], ["O", 0.6585, 0.9344, 0.9011], ["O", 0.0738, 0.3664, 0.6998], ["O", 0.9808, 0.6363, 0.8129], ["Mg", 0.8524, 0.211, 0.8794], ["O", 0.9938, 0.4791, 0.7651], ["Mg", 0.8377, 0.502, 0.9039], ["O", 0.1652, 0.8596, 0.9616], ["O", 0.1734, 0.1903, 0.6904], ["Mg", 0.8432, 0.6799, 0.8325], ["O", 0.494, 0.9955, 0.6479], ["O", 0.6631, 0.8603, 0.9594], ["O", 0.861, 0.6729, 0.9628], ["Ta", 0.8651, 0.9107, 0.717], ["O", 0.52, 0.5483, 0.6474], ["O", 0.0134, 0.3574, 0.8583], ["Ta", 0.664, 0.0715, 0.8208], ["O", 0.062, 0.2627, 0.7748], ["O", 0.1998, 0.0018, 0.8005], ["Mg", 0.8209, 0.9899, 0.9345], ["Mg", 0.9676, 0.4348, 0.7239], ["O", 0.3507, 0.6478, 0.9599], ["O", 0.6466, 0.4786, 0.9122], ["Ta", 0.2363, 0.4151, 0.7837], ["Ta", 0.4554, 0.2675, 0.7407], ["O", 0.4355, 0.9009, 0.7434], ["O", 0.678, 0.4737, 0.8098], ["O", 0.5907, 0.4524, 0.7538], ["O", 0.2968, 0.9721, 0.8596], ["O", 0.4766, 0.6401, 0.9126], ["Ta", 0.5609, 0.6831, 0.676], ["O", 0.208, 0.1888, 0.8664], ["O", 0.6892, 0.7263, 0.8616], ["O", 0.8861, 0.052, 0.6918], ["O", 0.8373, 0.8224, 0.9157], ["O", 0.348, 0.8828, 0.9093], ["Ta", 0.6061, 0.5781, 0.7837], ["Ta", 0.2704, 0.8919, 0.7327], ["O", 0.6697, 0.3326, 0.6484], ["O", 0.5751, 0.704, 0.7623], ["O", 0.0033, 0.6941, 0.9114], ["O", 0.499, 0.8202, 0.688], ["Ta", 0.5085, 0.3317, 0.9344], ["Mg", 0.6599, 0.6597, 0.9017], ["O", 0.6621, 0.8423, 0.6471], ["O", 0.7049, 0.939, 0.7324], ["O", 0.9915, 0.4675, 0.9611]]}, "definitions": "The barrier for holes is the channel's valence edge less the insulator's, and that for electrons is the insulator's conduction edge less the channel's. By our own rule, the glass's valence edge passes over one filled level for every 20 anions, which in oxides usually puts it 0.2 to 0.7 eV under the highest, and with nitrogen can put it further. Its conduction edge passes over up to as many empty levels that are spread over fewer than ten atoms.", "run_times": ["r²SCAN and HSE06 on the channel's crystal (4 atoms): 11 s on 16 vCPUs (Intel Xeon).", "melt, quench and vibrations of the glass with PET-MAD, 6 runs (107 atoms): 2,184 to 2,443 s each on 4 vCPUs (AMD EPYC).", "r²SCAN relaxation of the glass in the DFT code, 6 runs (107 atoms): 145 to 549 s each on 16 vCPUs (AMD EPYC, Intel Xeon).", "levels of the glass in the DFT code, once with HSE06 and twice with dielectric-dependent PBE0, 6 runs (107 atoms): 219 to 254 s each on 16 vCPUs (AMD EPYC).", "melt and quench of the insulator on the channel with PET-MAD, 10 runs (293 atoms): 754 to 2,366 s each on 16 vCPUs (AMD EPYC, Intel Xeon).", "r²SCAN relaxation of the stack in the DFT code, 10 runs (383 atoms): 491 to 1,265 s each on 16 vCPUs (AMD EPYC, Intel Xeon)."]}